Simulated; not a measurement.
{"step": "C2* → 2 C*", "face": "tetragonal WSi₂(112)", "about": "Part of a network of reactions for the thermal atomic layer deposition of WSi2 on itself. The slab was cut from the crystal at rev-vdW-DF2's lattice (a = 3.226, c = 7.858 Å), and is 8.4 Å thick, with its lowest 57% of atoms held and Si outermost. In rev-vdW-DF2 it had the lowest surface energy of 19 endings of 9 low-index faces that aren't polar, each in its smallest cell, at chemical potentials midway between those of the film's equilibria with its two neighbouring solids. In rev-vdW-DF2's tests of this slab with Cl, CO and an adatom, a finer k-mesh than the energies' moved an energy of adsorption by up to 0.005 eV (0.3%), a wider cell (where the site was the same) by 0.04 eV (2.4%), and more held layers by 0.09 eV (5.5%), where the percentages are of those energies' mean size. Its outer atoms shift off their symmetric places, in patterns that lie within 0.02 eV a cell of one another. The film is taken to be this form of the crystal, though it may grow in another, or be amorphous.", "method": "Plane-wave PAW DFT in our DFT code. rev-vdW-DF2 made the structures and vibrations, from starts that learned potentials proposed, and r²SCAN+rVV10, optB88-vdW and RPBE are single points on those structures. optB88-vdW is close kin to rev-vdW-DF2, so their agreement shows little, and RPBE has no dispersion, so it binds large fragments too weakly. A star marks what is adsorbed. Each fragment is alone in its cell on a clean face, where a film that grows is crowded and rough. Energies are electronic, with no zero-point energy unless they say so. The slab is W24Si60, with its lowest 48 atoms held, in a cell of 1.24 nm² by 22.5 Å, with a dipole correction. Its k-mesh is 2×2 shifted for structures and 3×3 for energies, which are extrapolated from a Gaussian smearing of 0.2 eV. Each energy had a search for lower electronic states. rev-vdW-DF2's also tested for a magnet, and the other methods have spin only where it found one. Wavenumbers are with the slab held still, so by the reduced mass the stretch of a bond to one of its atoms is too low, by up to about half where that atom is much the lighter. Reactants and products are each at their lowest found, and apart, from runs that aren't among those timed here. Atoms count as bonded within 1.22 times the sum of their covalent radii plus 0.1 Å, and hollows of different stacking aren't told apart.", "search": "The learned potential PET-MAD began 18 scans and 40 guesses with the bonds half made, and refined the lowest, which it also tried at 24 other places. Another learned potential climbed from 32 copies of the lowest tops. DFT tried 3 of the lowest paths, and a lower one may exist. Moves between sites and conformers are taken to be faster than the step. One calculator jumped between all these structures, which is the likely cause of any warning on its trajectory's energy.", "known_errors": ["Against 15 barriers of small molecules on Ru, Rh, Ir and NiAl, derived from measurements (three are those of functionals that match molecular beams, one of them RPBE), the mean absolute error was 0.41 eV (46% of the mean size) in rev-vdW-DF2, 0.50 (55%) in r²SCAN+rVV10, 0.35 (39%) in optB88-vdW and 0.16 (18%) in RPBE. On average rev-vdW-DF2 put the 7 from the gas 0.56 eV (77%) too low, the 5 splittings on the surface 0.29 eV (31%) too low and the 3 recombinations 0.28 eV (22%) too high. In rev-vdW-DF2, 29 differences between them of over 0.2 eV (0.87 on average) were 58% off, and 86% had the right sign. So rev-vdW-DF2 missed our pass mark (0.2 eV and 25%, with differences under 50% off and 85% right in sign). RPBE met it. Trends between faces are barely tested. No measured case had a halogen, a precursor or a large ligand, or was on Mo or a silicide.", "No measured case had B, Si, P, a bare cluster or a C–C scission, and the error in an energy of formation grows with each atom.", "A random 162 steps were searched again on PET-MAD alone, about three times as hard and from another seed. In rev-vdW-DF2 its top was over 0.1 eV lower (about 14% of a typical barrier) in 24, and that much higher in 11. Only 10 of the lower ones were converged saddles that lead to the products, and those were at most 0.5 eV lower.", "As a test of the program alone, VASP made r²SCAN+rVV10 single points on the same structures for 1099 steps of smaller fragments without spin. Its barriers differed from our DFT code's by a mean 0.004 eV (0.6% of their mean size), and by at most 0.03."], "outcome": "The top is a saddle that was converged on DFT's forces, with a negative curvature along its mode. DFT relaxations from its two sides gave the structures before and after it. Those could stop at 0.05 eV/Å, so either may be a shelf and no true minimum.", "top_above_the_reactants_eV": {"rev-vdW-DF2": 1.76, "r²SCAN+rVV10": 1.99, "optB88-vdW": 1.62, "RPBE": 1.85, "range": "0.37 eV, 20% of their mean size (0.37 eV without RPBE)"}, "reaction_energy_eV": {"rev-vdW-DF2": 0.25, "r²SCAN+rVV10": 0.32, "optB88-vdW": 0.17, "RPBE": 0.31, "range": "0.15 eV, 57% of their mean size (0.15 eV without RPBE)", "signs": "agree"}, "rates": {"about": "By transition-state theory, at kT/h over the highest in free energy of the top and the two sides, with no tunnelling, diffusion or count of equivalent paths. Where two fragments meet, a constant is per site, and is to be multiplied by both coverages. The adsorbate's atoms vibrate harmonically on a rigid slab, with imaginary modes and those under 50 cm⁻¹ raised to that, which understates the entropy of what is loosely bound.", "°C": [200, 300, 400], "forward": {"rev-vdW-DF2_zero_point_change_to_the_top_eV": -0.05, "rev-vdW-DF2_prefactor_over_the_top_at_300_°C_per_s": "9.3e+12", "log10_rate_constant_per_s": {"rev-vdW-DF2": [-5.3, -2.0, 0.2], "r²SCAN+rVV10": [-7.7, -4.1, -1.5], "optB88-vdW": [-3.8, -0.8, 1.3], "RPBE": [-6.2, -2.8, -0.4], "range": [3.9, 3.3, 2.8], "range_without_RPBE": [3.9, 3.3, 2.8]}}, "backward": {"rev-vdW-DF2_zero_point_change_to_the_top_eV": -0.05, "rev-vdW-DF2_prefactor_over_the_top_at_300_°C_per_s": "1.4e+13", "log10_rate_constant_per_s": {"rev-vdW-DF2": [-2.5, 0.3, 2.3], "r²SCAN+rVV10": [-4.2, -1.1, 1.0], "optB88-vdW": [-1.8, 0.9, 2.8], "RPBE": [-2.7, 0.1, 2.1], "range": [2.4, 2.0, 1.8], "range_without_RPBE": [2.4, 2.0, 1.8]}}}, "in_rev-vdW-DF2": {"apart": {"C2*": "C to 1 Si and 1 W; C to 2 Si and 1 W", "C*": "C to 2 Si and 1 W"}, "along_the_path": {"before": {"eV_against_the_top_on_the_structures_mesh": -1.77, "parting_C1–C2_Å": 1.39, "bonded": "C to 1 Si and 1 W; C to 2 Si and 1 W"}, "top": {"eV_against_the_top_on_the_structures_mesh": 0.0, "parting_C1–C2_Å": 2.17, "bonded": "C to 2 Si and 1 W (×2)"}, "after": {"eV_against_the_top_on_the_structures_mesh": -0.51, "parting_C1–C2_Å": 3.33, "bonded": "C to 2 Si and 2 W; C to 2 Si and 1 W"}}, "at_the_top": {"bonds_to_the_slab_Å": {"C1–Si(s)": [1.86, 2.31], "C1–W(s)": [1.96], "C2–Si(s)": [1.82, 1.87], "C2–W(s)": [2.22]}, "bader_charge_e": -3.01, "bader_charges_e": {"C1": -1.23, "C2": -1.78}, "work_function_eV": {"clean": 4.63, "with_it": 4.87}, "d_band_centre_of_the_bonded_atoms_when_clean_eV": -0.31, "largest_move_of_a_slab_atom_Å": 1.54, "wavenumbers_cm-1": "346i 274 365 488 705 817", "structure_Å": "C1 0.00 0.00 0.00; C2 1.27 1.68 0.54; Si(s) -1.09 1.20 -1.64; W(s) 1.43 0.42 -1.28; Si(s) -1.11 -1.04 1.06; Si(s) 0.42 3.00 -0.38; Si(s) 3.09 1.86 0.16"}}, "doubts": ["Some of these results are doubtful; see the notes after them."], "notes_on_the_results": {"doubts": ["C* moves distant atoms of the slab by up to 0.41 Å, so its energy may include a change of the face itself.", "The top moves an atom of the slab by 1.54 Å, so it doesn't simply lie on the face as that was cut."]}, "run_times": ["a search for a fragment's poses with the learned potential PET-MAD (86 atoms): 246 s on 16 vCPUs (Intel Xeon).", "a search for a step's saddles with the learned potential PET-MAD (86 atoms): 427 s on 16 vCPUs (AMD EPYC).", "rev-vdW-DF2 search for a saddle and its ends in our DFT code, with the learned potential PET-MAD choosing the steps, 2 runs (86 atoms): 1,004 to 5,729 s each on 16 vCPUs (Intel Xeon).", "rev-vdW-DF2 relaxation of a slab in our DFT code (84 atoms): 26 s on 16 vCPUs (AMD EPYC).", "rev-vdW-DF2 single point on a slab in our DFT code, with a search for lower electronic states, 3 runs (84 to 86 atoms): 18 to 300 s each on 16 vCPUs (AMD EPYC).", "r²SCAN+rVV10 single point on a slab in our DFT code, with a search for lower electronic states, 2 runs (84 to 86 atoms): 68 to 83 s each on 16 vCPUs (AMD EPYC).", "optB88-vdW single point on a slab in our DFT code, with a search for lower electronic states, 2 runs (84 to 86 atoms): 23 to 37 s each on 16 vCPUs (AMD EPYC).", "RPBE single point on a slab in our DFT code, with a search for lower electronic states, 2 runs (84 to 86 atoms): 18 to 37 s each on 16 vCPUs (AMD EPYC, Intel Xeon).", "searches for saddles and their ends with a learned potential, and not DFT (86 atoms): 22 s on one shared H100.", "rev-vdW-DF2 force constants of an adsorbate by finite differences in our DFT code (86 atoms): 126 s on 16 vCPUs (AMD EPYC)."]}